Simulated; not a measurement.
{"series": "A film of tetragonal (P4mm) PbZr₀.₅Ti₀.₅O₃ (001), 17 cation planes thick, at the polar bulk's lattice, between VN(001) electrodes", "what_changes": "the film's endings", "about": "These values are gathered from the members' own records, and the series may have further members that aren't given here. A pair of members is compared in the methods that have both. The methods disagree on it if two put it in opposite orders, each by more than any stated margin, and it's otherwise too close to tell if one is within that margin. Signs are counted likewise. A percentage is null where the mean size is within the margin. Agreement between methods doesn't show that they're right.", "quantities": [{"quantity": "the electron barrier at the top electrode, with the polarisation pointing towards it, with HSE06's band edges, in eV", "methods_and_checks": ["Each is a shorted, periodic stack at 0 K, relaxed in r²SCAN+rVV10 in VASP from one domain, with interfaces that the learned potential PET-MAD proposed. The other methods are single points on that structure. The electrodes are strained onto the film, by amounts and in cells that can differ between members. An alloy is one ordered arrangement. A stack with an electrode of pure Fe, Co or Ni has collinear spin, and any other has no spin, even if it's magnetic. A barrier is the distance from the Fermi level to the film's band edge, extrapolated to its outermost cations along the straight line of the electrostatic potential at its middle's atoms, whose slope is the field. In a polar (001) fluorite that line is fitted with a tail from each face, which falls to 31% a plane, so its field is the one that the middle would have without the faces' distortions. The values with HSE06's edges are r²SCAN+rVV10's, moved by HSE06's shift of the edge in the film's bulk, so for one bulk their changes are r²SCAN+rVV10's own. These ideal interfaces miss our marks against measured ones, which are rough, oxidised and full of defects. Our 52 barriers with HSE06's edges are a mean of 0.6 eV (28%) off, counting three that we couldn't calculate as wholly wrong, and their changes between electrodes 0.47 eV (94%), with 71% of signs right. In GaN the Fermi level always came out too near the valence band, by up to 1.2 eV. In our own tests, HSE06 in the whole stack differed from its edges alone by a mean of 0.15 eV, and by up to 0.7 (25%). An electrode twice as thick moved two stacks' barriers by up to 0.07 eV (3%), and Quantum ESPRESSO matched VASP's PBEsol barriers to a mean of 0.01 eV (under 1%). Faces of nearly the same energy can have very different barriers, and the search can miss a lower one. Between HfO₂, Hf₀.₅Zr₀.₅O₂ and ZrO₂ on one electrode, beyond the usual shift between those films, 30% of the barriers differed by over 0.25 eV (14% of their mean), and the worst by 2.5 eV, which can reverse the change on switching. So such a difference may come from the face that was found, and not from the film or electrode."], "members": [{"member": "ending in (Zr,Ti)O₂", "note": "It has doubts on the k-mesh and spin. ", "HSE06's edges on r²SCAN+rVV10's line-up": 0.0}, {"member": "ending in PbO", "note": "Symmetry holds its faces, which may be at a saddle point. It has doubts on the k-mesh and spin. ", "HSE06's edges on r²SCAN+rVV10's line-up": 0.91}]}, {"quantity": "the electron barrier at the top electrode, with the polarisation pointing towards it, in eV", "methods_and_checks": ["Each is a shorted, periodic stack at 0 K, relaxed in r²SCAN+rVV10 in VASP from one domain, with interfaces that the learned potential PET-MAD proposed. The other methods are single points on that structure. The electrodes are strained onto the film, by amounts and in cells that can differ between members. An alloy is one ordered arrangement. A stack with an electrode of pure Fe, Co or Ni has collinear spin, and any other has no spin, even if it's magnetic. A barrier is the distance from the Fermi level to the film's band edge, extrapolated to its outermost cations along the straight line of the electrostatic potential at its middle's atoms, whose slope is the field. In a polar (001) fluorite that line is fitted with a tail from each face, which falls to 31% a plane, so its field is the one that the middle would have without the faces' distortions. These ideal interfaces miss our marks against measured ones, which are rough, oxidised and full of defects. Our 52 barriers with HSE06's edges are a mean of 0.6 eV (28%) off, counting three that we couldn't calculate as wholly wrong, and their changes between electrodes 0.47 eV (94%), with 71% of signs right. In GaN the Fermi level always came out too near the valence band, by up to 1.2 eV. In our own tests, HSE06 in the whole stack differed from its edges alone by a mean of 0.15 eV, and by up to 0.7 (25%). An electrode twice as thick moved two stacks' barriers by up to 0.07 eV (3%), and Quantum ESPRESSO matched VASP's PBEsol barriers to a mean of 0.01 eV (under 1%). Faces of nearly the same energy can have very different barriers, and the search can miss a lower one. Between HfO₂, Hf₀.₅Zr₀.₅O₂ and ZrO₂ on one electrode, beyond the usual shift between those films, 30% of the barriers differed by over 0.25 eV (14% of their mean), and the worst by 2.5 eV, which can reverse the change on switching. So such a difference may come from the face that was found, and not from the film or electrode."], "members": [{"member": "ending in (Zr,Ti)O₂", "note": "It has doubts on the k-mesh and spin. ", "r²SCAN+rVV10": -0.3, "PBEsol": -0.28, "LDA": -0.27, "RPBE": -0.28}, {"member": "ending in PbO", "note": "Symmetry holds its faces, which may be at a saddle point. It has doubts on the k-mesh and spin. ", "r²SCAN+rVV10": 0.61, "PBEsol": 0.43, "LDA": 0.38, "RPBE": 0.43}], "agreement": {"margin": 0.05, "all methods": {"on_each_member's_sign": {"agree": 2, "disagree": 0}, "on_each_pair's_order": {"agree": 1, "disagree": 0}}, "PBEsol against r²SCAN+rVV10": {"on_each_member's_sign": {"agree": 2, "disagree": 0}, "on_each_pair's_order": {"agree": 1, "disagree": 0}, "mean_difference": -0.08, "mean_absolute_difference_as_percent_of_the_mean_size": 22.0, "mean_absolute_difference_in_changes_between_members_as_percent_of_their_mean_size": 22.0}, "LDA against r²SCAN+rVV10": {"on_each_member's_sign": {"agree": 2, "disagree": 0}, "on_each_pair's_order": {"agree": 1, "disagree": 0}, "mean_difference": -0.1, "mean_absolute_difference_as_percent_of_the_mean_size": 28.6, "mean_absolute_difference_in_changes_between_members_as_percent_of_their_mean_size": 28.6}, "RPBE against r²SCAN+rVV10": {"on_each_member's_sign": {"agree": 2, "disagree": 0}, "on_each_pair's_order": {"agree": 1, "disagree": 0}, "mean_difference": -0.08, "mean_absolute_difference_as_percent_of_the_mean_size": 22.0, "mean_absolute_difference_in_changes_between_members_as_percent_of_their_mean_size": 22.0}}}, {"quantity": "the electron barrier at the top electrode, with the polarisation pointing away from it, with HSE06's band edges, in eV", "methods_and_checks": ["Each is a shorted, periodic stack at 0 K, relaxed in r²SCAN+rVV10 in VASP from one domain, with interfaces that the learned potential PET-MAD proposed. The other methods are single points on that structure. The electrodes are strained onto the film, by amounts and in cells that can differ between members. An alloy is one ordered arrangement. A stack with an electrode of pure Fe, Co or Ni has collinear spin, and any other has no spin, even if it's magnetic. A barrier is the distance from the Fermi level to the film's band edge, extrapolated to its outermost cations along the straight line of the electrostatic potential at its middle's atoms, whose slope is the field. In a polar (001) fluorite that line is fitted with a tail from each face, which falls to 31% a plane, so its field is the one that the middle would have without the faces' distortions. The values with HSE06's edges are r²SCAN+rVV10's, moved by HSE06's shift of the edge in the film's bulk, so for one bulk their changes are r²SCAN+rVV10's own. These ideal interfaces miss our marks against measured ones, which are rough, oxidised and full of defects. Our 52 barriers with HSE06's edges are a mean of 0.6 eV (28%) off, counting three that we couldn't calculate as wholly wrong, and their changes between electrodes 0.47 eV (94%), with 71% of signs right. In GaN the Fermi level always came out too near the valence band, by up to 1.2 eV. In our own tests, HSE06 in the whole stack differed from its edges alone by a mean of 0.15 eV, and by up to 0.7 (25%). An electrode twice as thick moved two stacks' barriers by up to 0.07 eV (3%), and Quantum ESPRESSO matched VASP's PBEsol barriers to a mean of 0.01 eV (under 1%). Faces of nearly the same energy can have very different barriers, and the search can miss a lower one. Between HfO₂, Hf₀.₅Zr₀.₅O₂ and ZrO₂ on one electrode, beyond the usual shift between those films, 30% of the barriers differed by over 0.25 eV (14% of their mean), and the worst by 2.5 eV, which can reverse the change on switching. So such a difference may come from the face that was found, and not from the film or electrode."], "members": [{"member": "ending in (Zr,Ti)O₂", "note": "It has doubts on the k-mesh and spin. "}, {"member": "ending in PbO", "note": "Symmetry holds its faces, which may be at a saddle point. It has doubts on the k-mesh and spin. "}]}, {"quantity": "the electron barrier at the top electrode, with the polarisation pointing away from it, in eV", "methods_and_checks": ["Each is a shorted, periodic stack at 0 K, relaxed in r²SCAN+rVV10 in VASP from one domain, with interfaces that the learned potential PET-MAD proposed. The other methods are single points on that structure. The electrodes are strained onto the film, by amounts and in cells that can differ between members. An alloy is one ordered arrangement. A stack with an electrode of pure Fe, Co or Ni has collinear spin, and any other has no spin, even if it's magnetic. A barrier is the distance from the Fermi level to the film's band edge, extrapolated to its outermost cations along the straight line of the electrostatic potential at its middle's atoms, whose slope is the field. In a polar (001) fluorite that line is fitted with a tail from each face, which falls to 31% a plane, so its field is the one that the middle would have without the faces' distortions. These ideal interfaces miss our marks against measured ones, which are rough, oxidised and full of defects. Our 52 barriers with HSE06's edges are a mean of 0.6 eV (28%) off, counting three that we couldn't calculate as wholly wrong, and their changes between electrodes 0.47 eV (94%), with 71% of signs right. In GaN the Fermi level always came out too near the valence band, by up to 1.2 eV. In our own tests, HSE06 in the whole stack differed from its edges alone by a mean of 0.15 eV, and by up to 0.7 (25%). An electrode twice as thick moved two stacks' barriers by up to 0.07 eV (3%), and Quantum ESPRESSO matched VASP's PBEsol barriers to a mean of 0.01 eV (under 1%). Faces of nearly the same energy can have very different barriers, and the search can miss a lower one. Between HfO₂, Hf₀.₅Zr₀.₅O₂ and ZrO₂ on one electrode, beyond the usual shift between those films, 30% of the barriers differed by over 0.25 eV (14% of their mean), and the worst by 2.5 eV, which can reverse the change on switching. So such a difference may come from the face that was found, and not from the film or electrode."], "members": [{"member": "ending in (Zr,Ti)O₂", "note": "It has doubts on the k-mesh and spin. ", "r²SCAN+rVV10": 0.52, "PBEsol": 0.37, "LDA": 0.34, "RPBE": 0.42}, {"member": "ending in PbO", "note": "Symmetry holds its faces, which may be at a saddle point. It has doubts on the k-mesh and spin. ", "PBEsol": -0.13, "LDA": -0.14, "RPBE": -0.13}]}, {"quantity": "the upward polarisation in the film's middle, as a share of the bulk's at the same strain, after relaxing from the upward state", "methods_and_checks": ["Each is a shorted, periodic stack at 0 K, relaxed in r²SCAN+rVV10 in VASP from one domain, with interfaces that the learned potential PET-MAD proposed. The other methods are single points on that structure. The electrodes are strained onto the film, by amounts and in cells that can differ between members. An alloy is one ordered arrangement. A stack with an electrode of pure Fe, Co or Ni has collinear spin, and any other has no spin, even if it's magnetic. The barriers' changes on switching also miss our mark. Eight are a mean of 0.7 eV (130%) from measured ones, which is worse than guessing no change. SrRuO₃'s screening length on BaTiO₃ is 2.1 and 3.4 times two measured ones. An electrode twice as thick moved two stacks' changes by 0.05 eV (14 and 10%). Faces of nearly the same energy can have very different barriers, and the search can miss a lower one. Between HfO₂, Hf₀.₅Zr₀.₅O₂ and ZrO₂ on one electrode, beyond the usual shift between those films, 30% of the barriers differed by over 0.25 eV (14% of their mean), and the worst by 2.5 eV, which can reverse the change on switching. So such a difference may come from the face that was found, and not from the film or electrode."], "members": [{"member": "ending in (Zr,Ti)O₂", "note": "It has doubts on the k-mesh and spin. ", "r²SCAN+rVV10": 0.93}, {"member": "ending in PbO", "note": "Symmetry holds its faces, which may be at a saddle point. It has doubts on the k-mesh and spin. ", "r²SCAN+rVV10": 1.05}]}, {"quantity": "the top electrode's electron barrier with the polarisation pointing away from it, less that with it pointing towards it, in eV", "methods_and_checks": ["Each is a shorted, periodic stack at 0 K, relaxed in r²SCAN+rVV10 in VASP from one domain, with interfaces that the learned potential PET-MAD proposed. The other methods are single points on that structure. The electrodes are strained onto the film, by amounts and in cells that can differ between members. An alloy is one ordered arrangement. A stack with an electrode of pure Fe, Co or Ni has collinear spin, and any other has no spin, even if it's magnetic. A barrier is the distance from the Fermi level to the film's band edge, extrapolated to its outermost cations along the straight line of the electrostatic potential at its middle's atoms, whose slope is the field. In a polar (001) fluorite that line is fitted with a tail from each face, which falls to 31% a plane, so its field is the one that the middle would have without the faces' distortions. A cubic electrode on a perovskite starts from one registry in both polarities, and otherwise each polarity has its own lowest interfaces. A change in their bonding can outweigh the imperfect screening, and reverse the sign. The barriers' changes on switching also miss our mark. Eight are a mean of 0.7 eV (130%) from measured ones, which is worse than guessing no change. SrRuO₃'s screening length on BaTiO₃ is 2.1 and 3.4 times two measured ones. An electrode twice as thick moved two stacks' changes by 0.05 eV (14 and 10%). Faces of nearly the same energy can have very different barriers, and the search can miss a lower one. Between HfO₂, Hf₀.₅Zr₀.₅O₂ and ZrO₂ on one electrode, beyond the usual shift between those films, 30% of the barriers differed by over 0.25 eV (14% of their mean), and the worst by 2.5 eV, which can reverse the change on switching. So such a difference may come from the face that was found, and not from the film or electrode."]}, {"quantity": "the top electrode's effective screening length, in Å", "methods_and_checks": ["Each is a shorted, periodic stack at 0 K, relaxed in r²SCAN+rVV10 in VASP from one domain, with interfaces that the learned potential PET-MAD proposed. The other methods are single points on that structure. The electrodes are strained onto the film, by amounts and in cells that can differ between members. An alloy is one ordered arrangement. A stack with an electrode of pure Fe, Co or Ni has collinear spin, and any other has no spin, even if it's magnetic. A barrier is the distance from the Fermi level to the film's band edge, extrapolated to its outermost cations along the straight line of the electrostatic potential at its middle's atoms, whose slope is the field. In a polar (001) fluorite that line is fitted with a tail from each face, which falls to 31% a plane, so its field is the one that the middle would have without the faces' distortions. The effective screening length is ε₀ times the barrier's change on switching, over the displacement field's. A cubic electrode on a perovskite starts from one registry in both polarities, and otherwise each polarity has its own lowest interfaces. A change in their bonding can outweigh the imperfect screening, and reverse the sign. The barriers' changes on switching also miss our mark. Eight are a mean of 0.7 eV (130%) from measured ones, which is worse than guessing no change. SrRuO₃'s screening length on BaTiO₃ is 2.1 and 3.4 times two measured ones. An electrode twice as thick moved two stacks' changes by 0.05 eV (14 and 10%). Faces of nearly the same energy can have very different barriers, and the search can miss a lower one. Between HfO₂, Hf₀.₅Zr₀.₅O₂ and ZrO₂ on one electrode, beyond the usual shift between those films, 30% of the barriers differed by over 0.25 eV (14% of their mean), and the worst by 2.5 eV, which can reverse the change on switching. So such a difference may come from the face that was found, and not from the film or electrode."]}, {"quantity": "the field along the polarisation, in MV/cm", "methods_and_checks": ["Each is a shorted, periodic stack at 0 K, relaxed in r²SCAN+rVV10 in VASP from one domain, with interfaces that the learned potential PET-MAD proposed. The other methods are single points on that structure. The electrodes are strained onto the film, by amounts and in cells that can differ between members. An alloy is one ordered arrangement. A stack with an electrode of pure Fe, Co or Ni has collinear spin, and any other has no spin, even if it's magnetic. A barrier is the distance from the Fermi level to the film's band edge, extrapolated to its outermost cations along the straight line of the electrostatic potential at its middle's atoms, whose slope is the field. In a polar (001) fluorite that line is fitted with a tail from each face, which falls to 31% a plane, so its field is the one that the middle would have without the faces' distortions. A cubic electrode on a perovskite starts from one registry in both polarities, and otherwise each polarity has its own lowest interfaces. A change in their bonding can outweigh the imperfect screening, and reverse the sign. The barriers' changes on switching also miss our mark. Eight are a mean of 0.7 eV (130%) from measured ones, which is worse than guessing no change. SrRuO₃'s screening length on BaTiO₃ is 2.1 and 3.4 times two measured ones. An electrode twice as thick moved two stacks' changes by 0.05 eV (14 and 10%). Faces of nearly the same energy can have very different barriers, and the search can miss a lower one. Between HfO₂, Hf₀.₅Zr₀.₅O₂ and ZrO₂ on one electrode, beyond the usual shift between those films, 30% of the barriers differed by over 0.25 eV (14% of their mean), and the worst by 2.5 eV, which can reverse the change on switching. So such a difference may come from the face that was found, and not from the film or electrode."]}]}